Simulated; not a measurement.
{"material": "CuZn(110) on MgWO₄(010) (wolframite structure)", "family": "metal films on oxides and halides", "design": {"metal": "CuZn(110)", "substrate": "MgWO4(010)"}, "interface": "CuZn(110) on MgWO₄(010) (wolframite structure)", "metal_structure": "caesium chloride", "model": "A clean film on a clean face, at 0 K. It is strained to a common cell with at least six of its atoms to a layer, and never to a smaller one or a multiple of that, even where the two lattices match, so it usually meets the face at many different sites. The work of adhesion is the work to part them, or twice the metal's surface energy if that is less. The contact angle follows from it by the Young–Dupré equation.", "method": "r²SCAN+rVV10 with PAW at 450 eV, in the DFT code. The learned potential PET-MAD searched for the face's reconstruction and the film's placing, and DFT relaxed the lowest that it found, with the ceramic's lower half held and the film's outer layers rigid. There is no dipole correction. Each material's crystal and surface energy, and an insulator's band edges, were calculated once beforehand, and aren't among this design's timed runs.", "check_against_measurements": {"summary": "The work of adhesion was compared with published wetting, mostly read at second hand (Harding 1970, Ogino 1973, Li 1992, Gladkikh 2015, and others). Nearly all is of liquid drops, whose works were divided by 0.78, the median ratio of the liquids' measured tensions to the calculated surface energies. On 46 pairs, changes were 0.73 J/m² off, against 0.84 for predicting none, but changes of substrate alone were no better than predicting none, and Fe, Co and Ni on silica came out about 1 J/m² too low. So the least change is supported only for a change of metal. A single contact angle, fitted to all pairs, does better, at 0.60. Pairs that reacted in the laboratory were left out, though some are allowed here, such as Ti on MgO. The angle was not scored, and the height and the barrier are unchecked. Three pairs that were found later, on Y₂O₃ and BaTiO₃, were missed by 0.4 to 0.6 J/m², and leave those figures nearly as they are. Only 16 of the listed crystals were compared, so the rest are unchecked, as are films of Sb, Bi and compounds.", "properties": {"work of adhesion": {"bar": "missed, with an error in a change of 0.73 J/m² where at most 0.45 was allowed, and 73% of signs right where 80% were needed", "least_change_taken_as_resolved": "0.8 J/m²"}}, "failed": {"a work of adhesion's change between two substrates": "an error in a change of 0.68 J/m², against a bar of 0.45 and 0.60 for predicting no change"}}, "warnings": ["A barrier below about 1 eV may be no barrier at all, since r²SCAN's Fermi level stops near its own conduction edge, which lies up to 0.8 eV below HSE06's.", "There is no Hubbard U, and no spin unless the metal is a magnet, so electrons that pass to the oxide's cations are poorly described.", "The film is perfectly ordered, and none of its elements is let gather at a face. Its contact angle is only formal."], "caution": "Some of these results are doubtful; see the notes after them.", "work_of_adhesion_J_per_m2": 0.58, "work_to_part_J_per_m2": 0.58, "work_to_part_before_sides_relax_J_per_m2": 0.77, "work_to_part_by_PET_MAD_J_per_m2": 0.31, "given_back_as_sides_relax_J_per_m2": {"film": 0.08, "ceramic": 0.11}, "contact_angle_degrees": 130, "metal_surface_energy_J_per_m2": 1.61, "ceramic_surface_energy_mean_of_both_faces_J_per_m2": 0.84, "first_layer_above_highest_ceramic_atom_angstrom": 2.38, "first_layer_to_nearest_ceramic_atom": {"Cu–O": {"least_angstrom": 2.38, "mean_angstrom": 3.08, "film_atoms": 6, "film_atoms_near_the_least": 2, "near_means_within_angstrom": 0.35}, "Cu–Mg": {"least_angstrom": 3.14, "mean_angstrom": 3.29, "film_atoms": 6, "film_atoms_near_the_least": 5, "near_means_within_angstrom": 0.35}, "Cu–W": {"least_angstrom": 3.75, "mean_angstrom": 4.13, "film_atoms": 6, "film_atoms_near_the_least": 2, "near_means_within_angstrom": 0.35}, "Zn–O": {"least_angstrom": 2.17, "mean_angstrom": 2.62, "film_atoms": 6, "film_atoms_near_the_least": 4, "near_means_within_angstrom": 0.35}, "Zn–Mg": {"least_angstrom": 3.18, "mean_angstrom": 3.29, "film_atoms": 6, "film_atoms_near_the_least": 6, "near_means_within_angstrom": 0.35}, "Zn–W": {"least_angstrom": 3.6, "mean_angstrom": 3.81, "film_atoms": 6, "film_atoms_near_the_least": 4, "near_means_within_angstrom": 0.35}}, "in_the_top_angstrom_of_a_cell_of_the_bare_face": "2 O and 1 Mg", "area_angstrom2": 68.8, "film_principal_strains": [-0.0147, -0.0261], "angle_as_laid_between_film_shortest_in_plane_bond_and_face_shortest_repeat_degrees": 19.4, "k_mesh": [5, 2, 1], "electron_barrier_with_HSE06_edges_eV": 0.96, "ceramic_HSE06_gap_on_its_mesh_eV": 4.88, "barrier_range_over_the_middle_atoms_eV": 0.17, "barrier_definition": "The bulk's HSE06 conduction edge, lined up on the electrostatic potential at the slab's middle atoms, less the slab's r²SCAN+rVV10 Fermi level. The range is the span of those atoms' line-ups. That span is between single sites of a thin, relaxed slab, and isn't the mean's error. In 173 test designs the innermost atoms alone moved the mean by at most about 0.25 eV.", "bulk_HSE06_and_r2SCAN_edges_seconds_on_16_CPUs": 31, "crystals": ["MgWO₄ is indexed in P2/c, with a = 4.668 Å, b = 5.663 Å, c = 4.911 Å, β = 90.5°, as DFT relaxed it. It started from the Crystallography Open Database's entry 9013903, which PET-MAD relaxed first.", "CuZn is indexed in Pm-3m, with a = 2.906 Å, as DFT relaxed it. It started from the Crystallography Open Database's entry 9008814, which PET-MAD relaxed first."], "structure_relaxed_by_PET_MAD": {"cell_angstrom": [[-4.911, 0.0, 0.0], [0.115, -14.005, 0.0], [0.0, 0.0, 29.734]], "elements": ["O", "O", "O", "O", "O", "O", "Mg", "Mg", "Mg", "W", "W", "W", "O", "O", "O", "O", "O", "O", "O", "O", "O", "O", "O", "O", "W", "W", "W", "Mg", "Mg", "Mg", "O", "O", "O", "O", "O", "O", "O", "O", "O", "O", "O", "O", "Mg", "Mg", "Mg", "W", "W", "W", "O", "O", "O", "O", "O", "O", "O", "O", "O", "O", "O", "O", "W", "W", "W", "Mg", "Mg", "Mg", "O", "O", "O", "O", "O", "O", "Zn", "Zn", "Zn", "Zn", "Zn", "Zn", "Cu", "Cu", "Cu", "Cu", "Cu", "Cu", "Zn", "Zn", "Zn", "Zn", "Zn", "Zn", "Cu", "Cu", "Cu", "Cu", "Cu", "Cu", "Zn", "Zn", "Zn", "Zn", "Zn", "Zn", "Cu", "Cu", "Cu", "Cu", "Cu", "Cu", "Zn", "Zn", "Zn", "Zn", "Zn", "Zn", "Cu", "Cu", "Cu", "Cu", "Cu", "Cu"], "positions_angstrom": [[-2.027, -8.118, 5.506], [-2.065, -3.45, 5.506], [-1.988, -12.786, 5.506], [-0.29, -5.864, 5.5], [-0.328, -1.196, 5.5], [-0.251, -10.532, 5.5], [-3.593, -9.325, 6.029], [-3.632, -4.656, 6.029], [-3.555, -13.993, 6.029], [-1.159, -6.986, 6.571], [-1.197, -2.318, 6.571], [-1.121, -11.654, 6.571], [-4.56, -8.025, 7.076], [-4.599, -3.357, 7.076], [-4.522, -12.694, 7.076], [-2.674, -5.964, 7.076], [-2.712, -1.295, 7.076], [-2.636, -10.632, 7.076], [-0.244, -5.981, 8.261], [-0.282, -1.312, 8.261], [-0.205, -10.649, 8.261], [-2.093, -8.019, 8.265], [-2.131, -3.351, 8.265], [-2.054, -12.688, 8.265], [-3.622, -7.005, 8.715], [-3.661, -2.337, 8.715], [-3.584, -11.674, 8.715], [-1.151, -9.337, 9.537], [-1.189, -4.668, 9.537], [-1.228, 0.0, 9.537], [-2.893, -5.802, 9.818], [-2.931, -1.134, 9.818], [-2.855, -10.47, 9.818], [-4.358, -8.203, 9.818], [-4.396, -3.535, 9.818], [-4.32, -12.871, 9.818], [-1.902, -8.202, 11.22], [-1.944, -3.537, 11.231], [-1.867, -12.874, 11.208], [-0.436, -5.804, 11.233], [-0.478, -1.139, 11.222], [-0.399, -10.471, 11.208], [-3.607, -9.334, 11.428], [-3.645, -4.672, 11.441], [-3.682, -0.011, 11.429], [-1.161, -7.016, 12.319], [-1.22, -2.326, 12.319], [-1.133, -11.672, 12.296], [-4.528, -8.019, 12.762], [-4.581, -3.356, 12.773], [-4.496, -12.688, 12.742], [-2.711, -5.985, 12.775], [-2.763, -1.322, 12.764], [-2.681, -10.657, 12.743], [-0.243, -5.974, 14.001], [-0.319, -1.322, 13.987], [-0.216, -10.641, 13.958], [-2.062, -8.023, 13.986], [-2.137, -3.371, 13.999], [-2.051, -12.708, 13.958], [-3.602, -6.976, 14.394], [-3.688, -2.364, 14.395], [-3.588, -11.672, 14.35], [-1.112, -9.324, 15.136], [-1.189, -4.67, 15.153], [-1.269, -0.018, 15.134], [-2.808, -5.868, 15.561], [-2.907, -1.193, 15.526], [-2.759, -10.543, 15.492], [-4.382, -8.15, 15.523], [-4.479, -3.476, 15.559], [-4.417, -12.805, 15.488], [-3.167, -15.134, 17.734], [-4.46, -12.85, 17.617], [-6.704, -17.513, 18.044], [-3.904, -22.217, 17.724], [-5.274, -19.839, 18.047], [-7.512, -24.499, 17.62], [-5.643, -15.08, 18.087], [-1.971, -12.836, 18.06], [-4.27, -17.473, 17.81], [-6.336, -22.269, 18.087], [-2.796, -19.885, 17.809], [-5.089, -24.516, 18.064], [-5.147, -16.393, 20.08], [-6.792, -14.035, 20.159], [-3.54, -18.678, 19.956], [-5.202, -23.319, 20.162], [-6.84, -20.961, 20.081], [-3.482, -25.68, 19.926], [-4.332, -14.027, 20.03], [-5.937, -25.68, 20.138], [-2.715, -16.327, 20.043], [-4.359, -21.032, 20.043], [-5.995, -18.677, 20.205], [-2.751, -23.327, 20.024], [-3.569, -15.177, 22.179], [-5.225, -12.843, 22.179], [-6.824, -17.511, 22.179], [-3.512, -22.179, 22.179], [-5.168, -19.845, 22.179], [-6.766, -24.513, 22.179], [-6.024, -15.177, 22.179], [-2.77, -12.843, 22.179], [-4.368, -17.511, 22.179], [-5.967, -22.179, 22.179], [-2.712, -19.845, 22.179], [-4.311, -24.513, 22.179], [-5.196, -16.344, 24.234], [-6.852, -14.01, 24.234], [-3.54, -18.678, 24.234], [-5.139, -23.346, 24.234], [-6.795, -21.012, 24.234], [-3.483, -25.68, 24.234], [-4.397, -14.01, 24.234], [-5.938, -25.68, 24.234], [-2.741, -16.344, 24.234], [-4.34, -21.012, 24.234], [-5.996, -18.678, 24.234], [-2.684, -23.346, 24.234]]}, "structure_relaxed_by_DFT": {"cell_angstrom": [[-4.911, 0.0, 0.0], [0.115, -14.005, 0.0], [0.0, 0.0, 29.734]], "elements": ["O", "O", "O", "O", "O", "O", "Mg", "Mg", "Mg", "W", "W", "W", "O", "O", "O", "O", "O", "O", "O", "O", "O", "O", "O", "O", "W", "W", "W", "Mg", "Mg", "Mg", "O", "O", "O", "O", "O", "O", "O", "O", "O", "O", "O", "O", "Mg", "Mg", "Mg", "W", "W", "W", "O", "O", "O", "O", "O", "O", "O", "O", "O", "O", "O", "O", "W", "W", "W", "Mg", "Mg", "Mg", "O", "O", "O", "O", "O", "O", "Zn", "Zn", "Zn", "Zn", "Zn", "Zn", "Cu", "Cu", "Cu", "Cu", "Cu", "Cu", "Zn", "Zn", "Zn", "Zn", "Zn", "Zn", "Cu", "Cu", "Cu", "Cu", "Cu", "Cu", "Zn", "Zn", "Zn", "Zn", "Zn", "Zn", "Cu", "Cu", "Cu", "Cu", "Cu", "Cu", "Zn", "Zn", "Zn", "Zn", "Zn", "Zn", "Cu", "Cu", "Cu", "Cu", "Cu", "Cu"], "positions_angstrom": [[-2.027, -8.118, 5.506], [-2.065, -3.45, 5.506], [-1.988, -12.786, 5.506], [-0.29, -5.864, 5.5], [-0.328, -1.196, 5.5], [-0.251, -10.532, 5.5], [-3.593, -9.325, 6.029], [-3.632, -4.656, 6.029], [-3.555, -13.993, 6.029], [-1.159, -6.986, 6.571], [-1.197, -2.318, 6.571], [-1.121, -11.654, 6.571], [-4.56, -8.025, 7.076], [-4.599, -3.357, 7.076], [-4.522, -12.694, 7.076], [-2.674, -5.964, 7.076], [-2.712, -1.295, 7.076], [-2.636, -10.632, 7.076], [-0.244, -5.981, 8.261], [-0.282, -1.312, 8.261], [-0.205, -10.649, 8.261], [-2.093, -8.019, 8.265], [-2.131, -3.351, 8.265], [-2.054, -12.688, 8.265], [-3.622, -7.005, 8.715], [-3.661, -2.337, 8.715], [-3.584, -11.674, 8.715], [-1.151, -9.337, 9.537], [-1.189, -4.668, 9.537], [-1.228, 0.0, 9.537], [-2.893, -5.802, 9.818], [-2.931, -1.134, 9.818], [-2.855, -10.47, 9.818], [-4.358, -8.203, 9.818], [-4.396, -3.535, 9.818], [-4.32, -12.871, 9.818], [-1.898, -8.203, 11.199], [-1.946, -3.534, 11.205], [-1.866, -12.872, 11.187], [-0.433, -5.805, 11.205], [-0.482, -1.136, 11.198], [-0.399, -10.472, 11.186], [-3.605, -9.332, 11.465], [-3.644, -4.67, 11.482], [-3.684, -0.008, 11.465], [-1.154, -7.016, 12.31], [-1.226, -2.324, 12.31], [-1.132, -11.672, 12.289], [-4.522, -8.015, 12.735], [-4.59, -3.35, 12.744], [-4.495, -12.684, 12.715], [-2.701, -5.989, 12.745], [-2.769, -1.324, 12.735], [-2.681, -10.661, 12.715], [-0.236, -5.969, 13.965], [-0.327, -1.312, 13.962], [-0.221, -10.635, 13.936], [-2.054, -8.029, 13.962], [-2.145, -3.372, 13.965], [-2.045, -12.71, 13.936], [-3.594, -6.981, 14.39], [-3.698, -2.361, 14.389], [-3.588, -11.673, 14.341], [-1.114, -9.326, 15.161], [-1.191, -4.671, 15.13], [-1.267, -0.015, 15.16], [-2.804, -5.864, 15.531], [-2.91, -1.194, 15.503], [-2.773, -10.538, 15.47], [-4.382, -8.148, 15.503], [-4.488, -3.478, 15.53], [-4.404, -12.808, 15.468], [-3.169, -15.122, 17.748], [-4.451, -12.843, 17.633], [-6.721, -17.505, 18.038], [-3.898, -22.232, 17.749], [-5.265, -19.848, 18.037], [-7.523, -24.512, 17.635], [-5.644, -15.088, 18.08], [-1.951, -12.828, 18.064], [-4.282, -17.452, 17.912], [-6.334, -22.266, 18.082], [-2.794, -19.899, 17.91], [-5.112, -24.527, 18.066], [-5.188, -16.377, 20.093], [-6.823, -14.04, 20.15], [-3.541, -18.679, 19.999], [-5.169, -23.317, 20.152], [-6.806, -20.979, 20.092], [-3.479, -25.681, 19.917], [-4.363, -14.014, 20.026], [-5.935, -25.681, 20.141], [-2.755, -16.328, 20.034], [-4.329, -21.03, 20.035], [-5.996, -18.679, 20.178], [-2.717, -23.342, 20.023], [-3.569, -15.177, 22.163], [-5.225, -12.843, 22.163], [-6.823, -17.511, 22.163], [-3.511, -22.18, 22.163], [-5.167, -19.846, 22.163], [-6.766, -24.514, 22.163], [-6.024, -15.177, 22.163], [-2.769, -12.843, 22.163], [-4.368, -17.511, 22.163], [-5.967, -22.18, 22.163], [-2.712, -19.845, 22.163], [-4.311, -24.514, 22.163], [-5.196, -16.344, 24.218], [-6.852, -14.01, 24.218], [-3.54, -18.678, 24.218], [-5.139, -23.347, 24.218], [-6.795, -21.013, 24.218], [-3.483, -25.681, 24.218], [-4.397, -14.01, 24.218], [-5.938, -25.681, 24.218], [-2.741, -16.344, 24.218], [-4.34, -21.012, 24.218], [-5.995, -18.678, 24.218], [-2.684, -23.347, 24.218]]}, "notes_on_the_results": {"warnings": ["The first layer's atoms have moved sideways against one another by 0.5 Å in rms, so that layer has turned or rearranged under the rest of the film, and the results are for that structure. In PET-MAD this placing takes 0.31 J/m² to part, against a median of 0.30 for all 16."]}, "run_times": ["search of a film's placings with PET-MAD (120 atoms): 139 s on 16 vCPUs (AMD EPYC).", "r²SCAN+rVV10 relaxation of a slab, 5 runs (48 to 120 atoms): 41 to 408 s each on 16 vCPUs (AMD EPYC, Intel Xeon).", "r²SCAN+rVV10 levels of a slab (120 atoms): 88 s on 16 vCPUs (AMD EPYC)."]}